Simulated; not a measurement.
{"formula": "ZrRhBi", "space_group": "F-43m", "property": "Seebeck coefficient against doping and temperature", "of": {"carriers": "electrons"}, "method": {"name": "Boltzmann equation at a constant relaxation time, on r²SCAN's bands with spin–orbit coupling", "program": "The DFT code and BoltzTraP2 26.3.1", "known_error": "In our only tests with gaps over 1 eV in r²SCAN, on three oxides and TiCoSb, whose gaps reach 2.2 eV, it fell short of all 14 measured coefficients, typically by a third."}, "notes": ["BoltzTraP2 interpolated the bands from 156 k-points that symmetry leaves distinct, and misses further points near the edges by about 1 meV.", "In an intermetallic compound of a transition metal, HSE06 can make the gap far too wide.", "Each mass is that of one parabolic band with as many electrons and the same conductivity or Seebeck coefficient. Those are of the electrons alone, and count the undoped crystal's own among them.", "While one sign of carrier conducts, the coefficient depends on how the relaxation time changes with energy, and not on its length. The second set of values has scattering in proportion to the density of states, which in doped crystals missed measurements by more, nearly always falling short, and sometimes had the wrong sign.", "Doping only moves the Fermi level in the static crystal's bands, which is crude at 10²¹ per cm³. Phonon drag and polarons are left out, and whether the crystal can be so doped or so heated isn't calculated."], "caution": "Some of these results are doubtful; see the notes after them.", "structure": {"cell": {"a": 6.406}, "sites": [["Zr", "4a", 0, 0, 0], ["Rh", "4c", 0.25, 0.25, 0.25], ["Bi", "4b", 0.5, 0.5, 0.5]], "relaxed_in": "r²SCAN", "starting_structure": "a calculated one, made by putting other elements into a structure from the Materials Project or the Crystallography Open Database and relaxing it with the learned potential PET-OMat"}, "values": {"net_doping_per_cm3": [1e+18, 1e+19, 1e+20, 1e+21], "seebeck_coefficient_microvolt_per_K": {"300 K": [-682, -484, -287, -107], "600 K": [-760, -562, -365, -173], "900 K": [-447, -600, -408, -213]}, "seebeck_coefficient_with_scattering_by_density_of_states_microvolt_per_K": {"300 K": [-652, -454, -258, -84], "600 K": [-723, -526, -328, -139], "900 K": [48, -542, -367, -172]}, "conductivity_over_relaxation_time_1e18_per_ohm_m_s": {"300 K": [0.016, 0.16, 1.6, 19], "600 K": [0.019, 0.19, 1.9, 20], "900 K": [0.03, 0.2, 2.0, 20]}, "undoped_seebeck_coefficient_microvolt_per_K": {"600 K": 306, "900 K": 161}, "undoped_seebeck_coefficient_with_scattering_by_density_of_states_microvolt_per_K": {"600 K": 774, "900 K": 490}, "undoped_conductivity_over_relaxation_time_1e18_per_ohm_m_s": {"600 K": 0.00044, "900 K": 0.025}, "undoped_carriers_of_each_sign_per_cm3": {"600 K": 7800000000000000.0, "900 K": 4.6e+17}, "fermi_level_above_the_conduction_band_bottom_eV": {"300 K": [-0.14, -0.08, -0.02, 0.09], "600 K": [-0.33, -0.21, -0.09, 0.07], "900 K": [-0.52, -0.35, -0.17, 0.03]}, "conductivity_mass_in_electron_masses": {"300 K": [1.8, 1.8, 1.7, 1.4], "600 K": [1.5, 1.5, 1.5, 1.4], "900 K": [1.4, 1.4, 1.4, 1.4]}, "seebeck_mass_in_electron_masses": {"300 K": [4.3, 4.3, 4.2, 3.9], "600 K": [4.0, 4.0, 3.9, 3.8], "900 K": [3.7, 3.7, 3.7, 3.6]}, "highest_power_factor_over_relaxation_time_1e10_W_per_m_K2_s": {"300 K": 22, "600 K": 61, "900 K": 93}, "doping_at_that_power_factor_per_cm3": {"300 K": 8e+20, "600 K": 1e+21, "900 K": 1e+21}, "seebeck_coefficient_at_that_power_factor_microvolt_per_K": {"300 K": -122, "600 K": -173, "900 K": -213}, "gap_of_these_bands_eV": 1.06}, "ground_state": {"method": "r²SCAN", "program": "dft", "energy_above_hull_meV_per_atom": 0, "magnetic_order": "none"}, "notes_on_the_results": {"notes": ["The undoped crystal's own electrons and holes change the coefficient by 10 μV/K or more up to 10¹⁸ per cm³ at 900 K, and the second set's often at heavier doping and lower temperature too. Those values hang on the gap, and on giving electrons and holes the same relaxation time. HSE06 gives these bands a gap of 1.25 eV.", "The bands have a gap of 1.06 eV, against a gap of 1.14 eV without spin–orbit coupling.", "Within 0.3 eV of their bottom, the conduction bands have minima at X (3 valleys). Valleys with a barrier of under 15 meV between them count as one.", "The undoped values hang on the gap, and the coefficient above all on the assumption that electrons and holes have the same relaxation time. At 600 K they hold only for a perfect crystal, since a real one's defects can outnumber so few carriers. At 600 K the coefficient can be tens of μV/K off, since the sums count no state over 18 kT from the Fermi level. At 300 K the gap is too wide for the sums to give them.", "The highest power factor is sought among the dopings of 10¹⁷ to 10²¹ per cm³ that give the coefficient the carriers' own sign, and leave the Fermi level within 0.5 eV of the gap. At 600 and 900 K it is still rising at one of those limits.", "The remaining notes are on the crystal's structure and ground state.", "Spin–orbit coupling narrows the gap in r²SCAN little, if at all. In our tests on such compounds of Pb, Bi or Po, that gap was typically 20 to 30% narrower than HSE06's, which may itself be too wide."]}, "run_times": {"this_property": ["r²SCAN+SOC single point with band energies, 4 runs (3 atoms, 5×5×5 k-mesh): from 7 s (bands at 5 k-points) to 27 s (bands at 105 k-points) on 4 vCPUs (Intel Xeon), summing to 63 s.", "BoltzTraP2, band interpolation and Boltzmann transport (3 atoms, 12 bands, 156 irreducible k-points): 17 s on 4 vCPUs (AMD EPYC).", "BoltzTraP2, band interpolation and search for valleys (3 atoms, 12 bands, 156 irreducible k-points): 13 s on 4 vCPUs (AMD EPYC).", "Together these used 6.2 vCPU-minutes."]}}